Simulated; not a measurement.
{"formula": "BaDyCo4O7", "space_group": "Cmc2_1", "property": "relaxed structure and formation energy", "method": {"name": "r²SCAN+U (U = 2.3 eV on Co)", "program": "our DFT code", "known_error": "On oxides and halides with a U in our tests, it missed measured formation enthalpies by 0.03 eV per atom and volumes by 1% on average. Its competing phases and elements may have used any of our builds. Put on one zero, their energies agreed within 0.13 meV per atom in nine of ten, but about one magnetic run in fifty ended in another state."}, "notes": ["A learned potential took the relaxation's first steps, and DFT finished it. No distortion of lower symmetry was looked for, except any that an order of spins or orbitals brings, so the crystal may be unstable against one.", "The hull is built from a list of measured and predicted phases of these elements, in the same method. Most of those were relaxed by a learned potential and then loosely by DFT, which in a few left the potential's cell as it was.", "The energies of the metals with a U, and of O₂, F₂ and Cl₂, each have a shift that is fitted to measured formation enthalpies.", "A label such as Co1 counts that element's sites, in the structure's order.", "The formation energy is relative to bcc Ba, hcp Dy (taken without spin, though weak 5d moments would lower that metal by about 20 meV per atom in r²SCAN with 4f frozen), Co's fitted energy and O₂'s fitted energy.", "Dy is calculated as trivalent, with its 4f electrons held in the core, so their moment and levels are left out. Its PAW file is pslibrary's, regenerated with an added f projector that was set by agreement with VASP.", "Holding 4f in the core leaves false steps in formation energy from one lanthanide to the next. In our tests against measurement, and relative to La₂O₃, the sesquioxides in plain r²SCAN are bound too weakly by 0.4 eV for each Pr, 0.25 for Nd and 0.1 for Sm, and too strongly by up to 0.1 for Tb to Er and 0.2 for Tm. Gd's and Lu's, with 4f in the valence, are 0.15 and 0.2 too weak on that scale. The steps are smaller in alloys. The energy above the hull mostly cancels these steps. A frozen 4f shell overstates the lanthanides' contraction. In our r²SCAN tests against measured cells, insulators' volumes were typically 2% too large with Pr or Nd and 1 to 2% too small with Dy to Tm, against 0.5% too large with Y, La or Lu.", "Its gap is called direct or indirect in the zone of the magnetic cell, which is twice as large as the crystal's primitive cell and folds its bands.", "In our tests on oxides, the gap in r²SCAN with a U missed measured ones by 0.5 eV on average, and was about as often too wide as too narrow.", "r²SCAN+U can choose the wrong magnetic order, or give one to a crystal that really has none.", "With a U, an order of the d orbitals can distort a crystal far more than it really does."], "caution": "Some of these results are doubtful; see the notes after them.", "values": {"formation_energy_eV_per_atom": -2.05, "energy_above_hull_meV_per_atom": 11, "band_gap_eV": 1.06, "gap_is_direct": false, "least_direct_gap_eV": 1.09, "density_g_per_cm3": 6.03, "volume_Å3_per_atom": 13.72, "magnetic_order_without_4f_moments": "antiferromagnetic", "kind_of_order_is_decided_in_this_method": true, "net_moment_without_4f_moments_μB_per_formula_unit": 0.0, "dimensions_of_bonding": 3, "is_polar": true, "nearest_neighbours_Å": {"Co–O": 1.85, "Dy–O": 2.22, "Ba–O": 2.79}, "neighbours": {"Ba": "11 O at 2.79 to 3.43 Å [1 more O at 3.74 Å]", "Dy": "6 O at 2.22 to 2.32 Å [DyO₆ octahedron, angles 84 to 96°]", "Co1 and Co3": "4 O at 1.92 to 2.00 Å [CoO₄ tetrahedron, angles 104 to 122°]", "Co2": "4 O (1 at 1.85, 2 at 1.87 and 1 at 1.89 Å) [CoO₄ tetrahedron, angles 102 to 115°]", "O1": "2 Co at 1.94 Å (106° apart), 1 Dy at 2.23 Å and 1 Ba at 2.79 Å", "O2": "2 Co at 1.85 and 1.97 Å (103° apart), 1 Dy at 2.32 Å and 2 Ba at 3.18 Å", "O3": "4 Co (1 at 1.89 and 3 at 2.00 Å)", "O4 and O5": "2 Co at 1.87 to 1.97 Å (106 to 116° apart), 1 Dy at 2.22 to 2.30 Å and 2 Ba (1 at 2.84 to 2.89 and 1 at 3.39 to 3.43 Å)"}, "shortest_distances_of_other_pairs_Å": {"Co–Co": 2.99, "Ba–Co": 3.5, "Dy–Co": 3.65, "Ba–Dy": 3.81}, "lowest_mixture_of_other_formulas": [{"formula": "BaDy2CoO5", "space_group": "Pnma", "share_of_atoms": 0.346, "formation_energy_eV_per_atom": -3.18, "structure_is_from": "the Materials Project"}, {"formula": "CoO", "space_group": "P6_3mc", "share_of_atoms": 0.321, "formation_energy_eV_per_atom": -1.233, "structure_is_from": "the Materials Project"}, {"formula": "Co3O4", "space_group": "Fd-3m", "share_of_atoms": 0.179, "formation_energy_eV_per_atom": -1.309, "structure_is_from": "the Materials Project"}, {"formula": "Ba6Co5O13", "space_group": "C2", "share_of_atoms": 0.154, "formation_energy_eV_per_atom": -2.142, "structure_is_from": "our own calculations"}], "energy_above_that_mixture_meV_per_atom": 11}, "structure": {"cell": {"a": 6.335, "b": 10.941, "c": 10.29}, "sites": [["Ba", "4a", 0, 0.1832, 0], ["Dy", "4a", 0, 0.1533, 0.3688], ["Co", "4a", 0, 0.3411, 0.6764], ["Co", "4a", 0, 0.4984, 0.4388], ["Co", "8b", 0.2458, 0.098, 0.6917], ["O", "4a", 0, 0.0327, 0.7812], ["O", "4a", 0, 0.3352, 0.4851], ["O", "4a", 0, 0.4923, 0.2556], ["O", "8b", 0.2299, 0.4118, 0.0014], ["O", "8b", 0.235, 0.2286, 0.2298]], "relaxed_in": "r²SCAN+U (U = 2.3 eV on Co)", "before_relaxation": {"source": "a calculated one from the Materials Project", "space_group": "P6_3mc", "cell": {"a": 6.295, "c": 10.252}, "sites": [["Ba", "2b", "1/3", "2/3", 0], ["Dy", "2b", "1/3", "2/3", 0.388], ["Co", "2a", 0, 0, 0.4457], ["Co", "6c", 0.1692, 0.8308, 0.6981], ["O", "2a", 0, 0, 0.2583], ["O", "6c", 0.1639, 0.8361, 0.5141], ["O", "6c", 0.4931, 0.5069, 0.7687]]}}, "notes_on_the_results": {"notes": ["The crystal's relaxation began in space group P6_3mc with 26 atoms in the primitive cell, and didn't keep that symmetry.", "Through its 11 O, Ba shares faces with 3 Dy, edges with 1 Dy and 10 Co, and corners with 10 Ba and 2 Co. Through its 6 O, Dy shares faces with 3 Ba, an edge with 1 Ba, and corners with 12 Co. Through their 4 O, Co1 and Co2 each share edges with 3 Ba, and corners with 3 Dy and 6 Co (Co–O–Co 103 to 116°). Through its 4 O, Co3 shares edges with 2 Ba, and corners with 1 Ba, 3 Dy and 6 Co (Co–O–Co 106 to 116°).", "The CoO in the mixture lies 4 meV per atom below its usual form, which is in space group Fm-3m (COD 1533087).", "Another structure of this formula, one from the Materials Project in space group Cc, lies 2 meV per atom below the crystal, which counts as a tie, and has nearly the same volume.", "Occupations of the d shells' natural orbitals, out of 1 for each spin, with U = 2.3 eV on Co: Co2, majority 1.00 × 2, 0.99 × 3 and minority 1.00, 0.32, 0.30, 0.23, 0.18; Co3, majority 1.00, 0.99 × 3, 0.98 and minority 0.99 × 2, 0.13, 0.11 × 2; Co1, majority 1.00, 0.99 × 2, 0.98, 0.97 and minority 0.99 × 2, 0.14, 0.12, 0.10.", "The electrons with a U may settle in several states, and this is the lowest that a search found in this cell. The orbitals with a U have less symmetry than the starting structure, and the atoms were free to follow."]}, "run_times": {"relaxation_and_ground_state": ["The learned potential PET-OMat, first guess at the structure, which DFT may not use (26 atoms): 17 s on 4 vCPUs (AMD EPYC).", "Our DFT code, r²SCAN+U single point (26 atoms, 48 k-points, spin-polarised): 1.9 min on 4 vCPUs (AMD EPYC).", "Our DFT code, r²SCAN+U search for the lowest filling of the orbitals, 3 runs (spin-polarised, light settings): from 2.4 min (52 atoms, 4 k-points) to 32 min (26 atoms, 18 k-points) on 4 vCPUs (AMD EPYC), summing to 39 min.", "Our DFT code, r²SCAN+U single point, 9 runs (26 atoms): from 22 s (32 k-points, light settings) to 62 s (32 k-points, spin-polarised) on 4 vCPUs (AMD EPYC), summing to 6.7 min.", "Our DFT code, r²SCAN+U single point, 59 runs (spin-polarised): from 14 s (26 atoms, 32 k-points, light settings) to 65 s (26 atoms, 108 k-points) on 16 vCPUs (AMD EPYC), summing to 25 min.", "Our DFT code, r²SCAN+U relaxation, 4 runs (spin-polarised): from 39 s (26 atoms, 32 k-points, 8 steps) to 1.7 min (26 atoms, 75 k-points, 9 steps) on 16 vCPUs (AMD EPYC), summing to 4.8 min.", "Our DFT code, r²SCAN+U single point with band energies, 2 runs (52 atoms, 54 k-points, spin-polarised): 1.7 min (bands at 26 k-points) and 2.8 min (bands at 56 k-points) on 16 vCPUs (AMD EPYC).", "Together these used 12 vCPU-hours."]}}